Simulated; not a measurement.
{"formula": "K3GaS3", "space_group": "P2_1/c", "property": "effective masses", "method": {"name": "r²SCAN+rVV10 without spin–orbit coupling or phonons, as the bare bands' conductivity masses, averaged over each edge's carriers at 300 K", "program": "The DFT code and BoltzTraP2 26.3.1", "known_error": "We have no test on bands as narrow as its holes', whose masses depend strongly on the functional, and whose real carriers often hop as small polarons, while in our tests the electrons' masses of 12 semiconductors were 8% off HSE06's."}, "notes": ["A carrier's mass is the harmonic mean over directions.", "The distance to the next band is the least at one k-point, among the states within 0.1 eV of the edge.", "Coordinates of k are in the reciprocal axes of the conventional cell.", "The remaining notes are on the crystal's structure and ground state.", "The gap in r²SCAN+rVV10 is typically 20 to 30% too narrow, by our tests."], "caution": "Some of these results are doubtful; see the notes after them.", "structure": {"cell": {"a": 7.695, "b": 12.374, "c": 10.015, "beta": 127.35}, "sites": [["K", "4e", 0.1224, 0.1234, 0.4752], ["K", "4e", 0.1586, 0.093, 0.8909], ["K", "4e", 0.3625, 0.6864, 0.5746], ["Ga", "4e", 0.4359, 0.0618, 0.3357], ["S", "4e", 0.1535, 0.1786, 0.1894], ["S", "4e", 0.3448, 0.6075, 0.8767], ["S", "4e", 0.3725, 0.5504, 0.2652]], "relaxed_in": "r²SCAN+rVV10", "starting_structure": "a calculated one from the Materials Project"}, "values": {"electron_mass_mₑ": 0.36, "electron_masses_by_direction_mₑ": {"at 17° from the normal to the bc plane": 0.38, "across that direction": 0.35}, "electron_density_of_states_mass_mₑ": 0.35, "effective_density_of_conduction_states_at_300_K_per_cm3": 5.2e+18, "conduction_bottom_at": "Γ", "distance_to_the_next_conduction_band_eV": 0.23, "hole_mass_mₑ": 4.9, "hole_masses_by_direction_mₑ": {"at 13° from c": 2.7, "along b": 6.1, "at 13° from the normal to the bc plane": 13}, "hole_density_of_states_mass_mₑ": 6.5, "effective_density_of_valence_states_at_300_K_per_cm3": 4.2e+20, "valence_top_at": "near k = (0.44, 0.02, −0.7)", "distance_to_the_next_valence_band_eV": 0.0}, "ground_state": {"method": "r²SCAN+rVV10", "program": "dft", "energy_above_hull_meV_per_atom": 0, "magnetic_order": "none"}, "notes_on_the_results": {"notes": ["A check of the slopes at some points suggests that the interpolation makes the holes about 11% too heavy."]}, "run_times": {"this_property": ["r²SCAN+rVV10 single point with band energies, 6 runs (28 atoms, 12 k-points): from 18 s (bands at 51 k-points) to 1.8 min (bands at 320 k-points) on 16 vCPUs (AMD EPYC), summing to 5.8 min.", "r²SCAN+rVV10 single point with band energies (28 atoms, 12 k-points, bands at 1 k-point): 20 s on 4 vCPUs (AMD EPYC).", "BoltzTraP2, band interpolation and Boltzmann transport (28 atoms, 14 bands, 478 irreducible k-points): 12 s on 4 vCPUs (AMD EPYC).", "Together these used 94 vCPU-minutes."]}}